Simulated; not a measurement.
{"formula": "NiPo", "space_group": "P6_3/mmc", "property": "orbital make-up of the electronic states", "method": {"name": "r²SCAN, with Löwdin's projections of the states", "program": "our DFT code", "known_error": "In our tests on 61 crystals, our DFT code and VASP agreed within 0.05 eV on a centre and 1 point on a share nine times in ten, but another choice of orbitals often changes a share by 10 to 60% of itself, and typically moves a centre by 0.1 eV, or by 0.3 for an early metal's d and 0.7 for a metal's p."}, "notes": ["Our DFT code projects the states on free atoms' orbitals, made orthogonal by Löwdin's method, and our own script averages over energy, so counts and shares are approximate.", "A shell's centre is the mean energy of the middle 80% of its filled states, over all its element's atoms, and its marks are the means around their 10% and 90% points. Its count includes its share of the bonds, so a formally empty shell has one too.", "Energies are from the Fermi level, and states are counted down to −12 eV, or −17 for Po 6p. A shell may have gaps between its marks, so its centre is a mean and needn't be a level. Weight in a distant band can pull a mark far out, and the centre too.", "Densities of states are of both spins, and are converged to about 5%, except beside narrow peaks and in dips. Those at the Fermi level are averaged over about 0.1 eV, so beside a steep edge they take in its tail.", "The rest of the states lies in shells that aren't named, such as most elements' outer s, or in no orbital, as between the atoms. Most metals' empty p shells aren't projected on, so their neighbours' counts and shares take in part of that weight.", "These states are calculated without spin–orbit coupling, which would split Po 6p.", "The remaining notes are on the crystal's structure and ground state.", "Nearly all the compounds of Po from which the hull is built are copies of like elements' compounds, so a missing competing phase is likelier than usual."], "caution": "The crystal's structure or ground state is in some doubt; see the notes after the results.", "values": {"filled_shells": {"Ni 3d": {"electrons_per_atom": 9.0, "centre_eV": -1.76, "lower_mark_eV": -3.3, "upper_mark_eV": -0.8}, "Po 6p": {"electrons_per_atom": 4.2, "centre_eV": -4.2, "lower_mark_eV": -6.5, "upper_mark_eV": -1.4}}, "states_at_the_fermi_level_per_eV_per_atom": 0.6, "mean_states_per_eV_per_atom_in_ranges_from_the_fermi_level": {"−1.5 to 0 eV": 1.35, "−0.3 to 0 eV": 0.52, "0 to 0.3 eV": 0.62, "0 to 1.5 eV": 0.52}, "shares_at_the_fermi_level_percent": {"Ni 3d": 51, "Po 6p": 39, "the rest": 10}, "states_at_the_fermi_level_per_eV_per_atom_of_its_element": {"Ni 3d": 0.61, "Po 6p": 0.47}}, "structure": {"cell": {"a": 4.171, "c": 5.358}, "sites": [["Ni", "2a", 0, 0, 0], ["Po", "2c", "1/3", "2/3", 0.25]], "relaxed_in": "r²SCAN", "starting_structure": "a calculated one from the Materials Cloud three-dimensional crystals database, as copied in the data set Massive Atomic Diversity"}, "ground_state": {"method": "r²SCAN", "program": "our DFT code", "energy_above_hull_meV_per_atom": 102, "magnetic_order": "none"}, "notes_on_the_results": {"notes": ["Within 1.5 eV of the Fermi level the density of states, per eV and atom and averaged over about 0.1 eV, is highest (2.88) at −1.20 eV. It stays above half of that from −1.98 to −0.98 eV, which reaches beyond those 1.5 eV. Within 1.5 eV of the Fermi level it is lowest (0.45) at +1.15 eV.", "The remaining notes are on the crystal's structure and ground state.", "One compound that might be among its lowest competing phases, Ni₂₃Po₄₂ (structure by analogy, space group P-1, with 65 atoms in its primitive cell), went uncalculated, so the energy above the hull may be too low.", "Another structure of this formula, one built by analogy with a form of NiTe, in space group R-3m, lies 10 meV per atom below the crystal."]}, "run_times": {"this_property": ["Our DFT code, r²SCAN single point with density of states (4 atoms, 700 k-points, 3,888-point k-mesh for the density of states): 23 s on 4 vCPUs (AMD EPYC)."]}}